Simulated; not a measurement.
{"formula": "FeRh2Pt", "space_group": "I-4m2", "property": "orbital make-up of the electronic states", "method": {"name": "r²SCAN, with Löwdin's projections of the states", "program": "our DFT code", "known_error": "In our tests on 61 crystals, our DFT code and VASP agreed within 0.05 eV on a centre and 1 point on a share nine times in ten, but another choice of orbitals often changes a share by 10 to 60% of itself, and typically moves a centre by 0.1 eV, or by 0.3 for an early metal's d and 0.7 for a metal's p."}, "notes": ["Our DFT code projects the states on free atoms' orbitals, made orthogonal by Löwdin's method, and our own script averages over energy, so counts and shares are approximate.", "A shell's centre is the mean energy of the middle 80% of its filled states, over all its element's atoms, and its marks are the means around their 10% and 90% points. Its count includes its share of the bonds, so a formally empty shell has one too.", "Energies are from the Fermi level, and states are counted down to −12 eV. A shell may have gaps between its marks, so its centre is a mean and needn't be a level. Weight in a distant band can pull a mark far out, and the centre too.", "Densities of states are of both spins, and are converged to about 5%, except beside narrow peaks and in dips. Those at the Fermi level are averaged over about 0.1 eV, so beside a steep edge they take in its tail.", "The rest of the states lies in shells that aren't named, such as most elements' outer s, or in no orbital, as between the atoms. Most metals' empty p shells aren't projected on, so their neighbours' counts and shares take in part of that weight.", "These states are calculated without spin–orbit coupling, which would split Pt 5d.", "The remaining notes are on the crystal's structure and ground state.", "r²SCAN puts the magnetic metals Cr, Fe and Co too low in energy beside many of their compounds, so one that has been made can seem unstable, most of all where that element is among its competing phases.", "r²SCAN can give a metal moments that are too large, or that the real one lacks, and can choose the wrong order."], "values": {"filled_shells": {"Fe 3d": {"electrons_per_atom": 6.4, "centre_eV": -3.58, "lower_mark_eV": -5.6, "upper_mark_eV": -0.9}, "Rh 4d": {"electrons_per_atom": 8.3, "centre_eV": -2.88, "lower_mark_eV": -5.6, "upper_mark_eV": -0.7}, "Pt 5d": {"electrons_per_atom": 8.9, "centre_eV": -3.92, "lower_mark_eV": -5.9, "upper_mark_eV": -1.2}}, "states_at_the_fermi_level_per_eV_per_atom": 0.94, "mean_states_per_eV_per_atom_in_ranges_from_the_fermi_level": {"−1.5 to 0 eV": 1.19, "−0.3 to 0 eV": 0.85, "0 to 0.3 eV": 1.05, "0 to 1.5 eV": 0.96}, "shares_at_the_fermi_level_percent": {"Rh 4d": 66, "Pt 5d": 17, "Fe 3d": 10, "the rest": 7}, "states_at_the_fermi_level_per_eV_per_atom_of_its_element": {"Fe 3d": 0.39, "Rh 4d": 1.24, "Pt 5d": 0.63}}, "structure": {"cell": {"a": 3.816, "c": 7.627}, "sites": [["Fe", "2a", 0, 0, 0], ["Rh", "2b", 0, 0, 0.5], ["Rh", "2c", 0, 0.5, 0.25], ["Pt", "2d", 0, 0.5, 0.75]], "relaxed_in": "r²SCAN", "starting_structure": "a calculated one from the Alexandria database"}, "ground_state": {"method": "r²SCAN", "program": "our DFT code", "energy_above_hull_meV_per_atom": 40, "magnetic_order": "ferromagnetic"}, "notes_on_the_results": {"notes": ["Within 1.5 eV of the Fermi level the density of states, per eV and atom and averaged over about 0.1 eV, is highest (1.66) at −1.35 eV. Within 1.5 eV of the Fermi level it is lowest (0.74) at +0.65 eV.", "The remaining notes are on the crystal's structure and ground state.", "The crystal lies 40 meV per atom above another structure of this formula, one from OQMD in space group P4/mmm."]}, "run_times": {"this_property": ["Our DFT code, r²SCAN single point with density of states (4 atoms, 10×10×10 k-mesh, 19×19×19 k-mesh for the density of states, spin-polarised): 28 s on 16 vCPUs (AMD EPYC)."]}}